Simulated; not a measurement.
{"formula": "C10H17N3O5", "space_group": "P-1", "property": "Bader charges", "method": {"name": "r²SCAN+rVV10, with Bader's analysis of the density", "program": "our DFT code", "known_error": "In our tests on over 100 crystals, our DFT code's and VASP's mean charges of an element differed by 0.01 e in the median, and by about 0.3 e at most, in perchlorates, where our DFT code's match a calculation with all the electrons."}, "notes": ["Sites are numbered by element in the order of the structure's list, and are given only where an element's atoms differ by 0.05 e or more.", "A Bader charge is not an oxidation state: in a salt it's usually smaller, and in an alloy it also counts how the atoms share the space.", "Our own script averages the atoms' charges, and gives any maximum of the density on a bond between two like atoms of a non-metal or metalloid to those atoms.", "The remaining notes are on the crystal's structure and ground state.", "In a crystal of molecules, the gap in r²SCAN+rVV10 was typically 35 to 45% narrower than by G₀W₀ in our tests."], "structure": {"cell": {"a": 7.349, "b": 8.458, "c": 10.646, "alpha": 109.74, "beta": 102.66, "gamma": 100.32}, "sites": [["C", "2i", 0.0307, 0.2141, 0.0029], ["C", "2i", 0.0496, 0.7862, 0.2602], ["C", "2i", 0.086, 0.1296, 0.7794], ["C", "2i", 0.0883, 0.7863, 0.4054], ["C", "2i", 0.1256, 0.1295, 0.9125], ["C", "2i", 0.1437, 0.7099, 0.1645], ["C", "2i", 0.3029, 0.6277, 0.2038], ["C", "2i", 0.3745, 0.7336, 0.8196], ["C", "2i", 0.4395, 0.1353, 0.3102], ["C", "2i", 0.4404, 0.6992, 0.6899], ["H", "2i", 0.0386, 0.3383, 0.4221], ["H", "2i", 0.0606, 0.2202, 0.1092], ["H", "2i", 0.1439, 0.4379, 0.3451], ["H", "2i", 0.1559, 0.0638, 0.7052], ["H", "2i", 0.2273, 0.0631, 0.946], ["H", "2i", 0.1899, 0.4823, 0.7403], ["H", "2i", 0.2431, 0.5933, 0.9165], ["H", "2i", 0.258, 0.7973, 0.8144], ["H", "2i", 0.2737, 0.2481, 0.4247], ["H", "2i", 0.3138, 0.071, 0.4553], ["H", "2i", 0.3081, 0.0759, 0.2204], ["H", "2i", 0.3129, 0.641, 0.5968], ["H", "2i", 0.4094, 0.5068, 0.8488], ["H", "2i", 0.4734, 0.3947, 0.3157], ["H", "2i", 0.4778, 0.9595, 0.6902], ["H", "2i", 0.4927, 0.2594, 0.527], ["H", "2i", 0.4938, 0.8145, 0.9148], ["O", "2i", 0.0217, 0.3361, 0.5814], ["O", "2i", 0.0887, 0.3221, 0.3414], ["O", "2i", 0.2161, 0.913, 0.5029], ["O", "2i", 0.321, 0.6045, 0.3169], ["O", "2i", 0.4042, 0.5918, 0.1236], ["N", "2i", 0.1029, 0.7098, 0.0356], ["N", "2i", 0.2989, 0.567, 0.8322], ["N", "2i", 0.3769, 0.1808, 0.4383]], "relaxed_in": "r²SCAN+rVV10", "starting_structure": "a measured one from the Crystallography Open Database"}, "values": {"mean_charges_e": {"C": 0.52, "H": 0.29, "O": -1.27, "N": -1.23}, "charges_of_unlike_sites_e": {"C1": 0.55, "C2": -0.06, "C3": -0.03, "C4": 1.79, "C5": -0.03, "C6": 0.55, "C7": 1.76, "C8": 0.32, "C9": 0.31, "C10": 0.0, "H1": 0.63, "H2": 0.1, "H3": 0.62, "H4": 0.12, "H5": 0.04, "H6": 0.51, "H7": 0.51, "H8": 0.06, "H9": 0.5, "H10": 0.52, "H11": 0.03, "H12": 0.03, "H13": 0.52, "H14": 0.07, "H15": 0.07, "H16": 0.51, "H17": 0.02, "N1": -1.31, "N2": -1.19, "N3": -1.19}, "mean_basin_volumes_Å3": {"C": 8.4, "H": 4.4, "O": 17.3, "N": 13.9}}, "ground_state": {"method": "r²SCAN+rVV10", "program": "our DFT code", "energy_above_hull_meV_per_atom": 125, "magnetic_order": "none"}, "run_times": {"this_property": ["Our DFT code, r²SCAN+rVV10 single point with Bader charges (70 atoms, 80 k-points): 68 s on 16 vCPUs (Intel Xeon)."]}}